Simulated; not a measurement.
{"title": "Selective deposition: a molecule's loss from a full layer of aniline on bare W(110), by H₂O [water]", "notation": "A star marks what is bound to the surface. Where an atom or a bond is called the face's, it may be the layer's.", "scope": "Only a few sorts of loss were searched, and “the by-product” is whatever leaves the layer. The co-reactant has to react within the layer. Any that splits elsewhere on the metal and diffuses in is left out. No other isomer of what leaves was searched.", "series": [{"series": "Selective deposition: a molecule's loss from a layer of aniline on each surface, by H₂O [water]", "what_changes": "the surface"}, {"series": "Selective deposition: a molecule's loss from a layer of each inhibitor on bare W(110), by H₂O [water]", "what_changes": "the inhibitor"}, {"series": "Selective deposition: a molecule's loss from a layer of aniline on bare W(110), by each co-reactant", "what_changes": "the co-reactant"}], "method": {"slab": "The slab was cut from the bulk crystal, with 4 atomic layers. The lowest 2 are held at the bulk's places. Its pattern was then repeated in a wider cell. It carries a layer of C₆H₆N from aniline, held by N–W and C–W bonds (aniline → C₆H₆N* + ½ H₂), with 4 in the cell, or 2.7 per nm². Learned potentials proposed that packing, and it's full by our own criterion. For each sort of loss up to three molecules were tried, from the half that the potential finds better held (or the nearest pairs, for a disulfide), and the easiest is given. A weaker one may go sooner, and the last ones later. For this record DFT relaxed all but the 42 held atoms of the slab's 136 (W₈₄C₂₄H₂₄N₄), in a periodic cell of 12.94 by 12.94 Å at 118° (1.48 nm²) that is 27.5 Å high.", "dft": "Plane-wave PAW DFT, with a cutoff of 540 eV (around which the plane waves fade out), a 2×2 mesh of k-points shifted from Γ by 0.5 and 0.5 of a step, Gaussian smearing of 0.2 eV and a dipole correction. Each gas is one molecule in a box, at the same cutoff. Structures were converged on r²SCAN+rVV10's own forces, to 0.03 eV/Å unless a doubt says otherwise, by our optimiser, in which a learned potential only chooses the next point. Each energy is then a single point with a search for lower electronic states, magnetic ones included. The values in optB88-vdW, rev-vdW-DF2 and RPBE are such single points on r²SCAN+rVV10's structures, and not those methods' own minima or saddles. RPBE has no dispersion term, so can put a state that dispersion binds, as it does a large adsorbed molecule, far too high.", "search_for_poses": "The bound state is the lowest unreacted one that the searches for reactions met, so only places near the reacting sites were tried.", "search_for_reactions": "The sorts of reaction were chosen by rule, from the molecule's groups and the face's sites. Each was searched with the potential PET-MAD (PET-MAD-S 1.6, learned from r²SCAN without spin), with D3(BJ) added, from many docked starts at a few sites of each kind, by climbing from half-made bonds and by driving them. DFT followed the likeliest paths of the likeliest sorts, going by their tops and by how firmly their products are held. A product is its own path's, and a lower one may lie at another site. A saddle has a negative curvature in DFT, and was followed down on both sides. No barrier was searched for between the gas, the bound state and a path's own start. A lower path, or another reaction altogether, may exist.", "warnings": "The optimiser's points go through the program's interface for dynamics, which can warn of a trajectory's energy whenever the search jumps to an unrelated structure. A real change of electronic state at a given structure shows against its single point, and is then listed as a doubt.", "states": "All of these are r²SCAN+rVV10's, unless a key names another method. An atom's number is its place in the cell, and a bonded neighbour is any atom within about 1.3 times the sum of the covalent radii, which at a saddle can be a mere contact. Energies count from the surface before the step, with any arriving gas far away. An imaginary wavenumber is from DFT's curvature along a direction that the optimiser's model gave, so its size is a lower limit. Where a molecule has no bound empty level, its LUMO is a state of its box. A d band's centre is taken from 10 eV below the Fermi level to 5 eV above. The dipole is the whole cell's, and is positive where its positive end is on top. Lists of vibrations hold the other atoms still, and so can give a smaller imaginary one. Positions are those of the molecule and the atoms that hold it, with the vacuum along +z."}, "known_errors": ["This method's transition states missed our check against measurements: r²SCAN+rVV10 put 18 of 19, mostly of small molecules on silicon and metals, lower against the gas than experiments do, and was off by 0.38 eV on average (76% of their mean size, or 3.7 decades in a rate at 250 °C), and rev-vdW-DF2 by 0.30 eV (59%). A second check judged r²SCAN+rVV10's mean errors by pass marks that we fixed beforehand. Its measurements are mostly of small molecules, and its desorptions mostly of weakly bound ones, near 200 K. The 55 free-energy barriers to desorption from metals were 22% off, mostly too high, which passes, but is no better than guessing one value for all (rev-vdW-DF2 was 30% off, mostly too low, and misses). Without Au and Ag r²SCAN+rVV10's error is 32%, which would miss. The 31 on bare oxides and graphite were 18% off, which passes (rev-vdW-DF2 was 29% off, and misses). The 20 prefactors of desorption were 1.5 decades off, mostly too high, which only just passes, but is no better than guessing one value for all. The 16 free-energy barriers to a first reaction on metals were 26% off, mostly too low, which misses (rev-vdW-DF2 was 26% off, mostly too low, and misses). The 14 free-energy barriers to a layer's decomposition on metals were 51% off, mostly too high, which misses, and is no better than guessing one value for all (rev-vdW-DF2 was 50% off, and misses). The worst was four times too high, in a perfect layer that left its fragments no free site, and 3 more layers gave no value. The 10 chances that a precursor reacts at a collision were 4.2 decades off, too high in 8, which misses, and is no better than guessing one value for all (rev-vdW-DF2 was 4.0 decades off, too high in 8, and misses). About half of those references are our estimates from the dose that saturates a face, whereas the calculation is for its best site. The 12 chances that H₂ or CH₄ reacts at a collision with a metal were 1.6 decades off, too high in 12, which passes (rev-vdW-DF2 was 1.0 decades off, too high in 10, and passes). The 43 full layers' densities were 27% off, which misses. On metals the outcome was right for 42 of 43 molecules that react on heating, and 18 of 27 that leave whole, which misses. Another 5 of its slowest cases hadn't ended. No rate was checked for a precursor of Mo, Ru or Hf, on a native oxide, or for any precursor on a layer.", "Outside the rates, energies are electronic ones, extrapolated to no smearing, with no zero-point, thermal or entropy terms and no spin–orbit coupling. They hold for this slab and coverage, and the slab's size wasn't varied for this case.", "The layer is one small, perfect patch, and its neighbours' rearranging adds noise to every energy. A molecule beside a gap, a step or an earlier loss may go much sooner. One that has made further bonds to the face or to its neighbours, which this layer leaves out, may go much later.", "These are calculated steps on ideal slabs, and no forecast of whether or where a film grows, even where the methods agree. A rule that we built on such steps called 22 of 50 published cases of selective deposition rightly (44%), where always saying “no selectivity” gets 25."], "doubts": ["Some of these results are doubtful; see the notes after them."], "binding": {"value": {"quantity": "adsorption energy, which is negative where it binds. With its sign turned it's the barrier to desorption, if none lies in the way of adsorption"}, "held_by": "no bond or hydrogen bond, going by distances", "shortest_distances_Å": {"its H to the face's W": 2.83}, "states": {"the surface alone": {"bonded_neighbours_Å": {"W76": "10 W at 2.64 to 3.19", "W77": "N98 2.23, 10 W at 2.67 to 3.20"}, "bader_charges_e": {"W76": 0.02, "W77": 0.23}, "work_function_eV": 3.12, "d_band_centres_from_the_fermi_level_eV": {"W76": -0.28, "W77": -0.23}, "dipole_e_Å": 1.58}, "the free molecule": {"bonded_neighbours_Å": {"O137": "H138 0.96, H139 0.96", "H139": "O137 0.96"}, "bader_charges_e": {"O137": -1.13, "H139": 0.57}, "homo_lumo_gap_eV": {"r²SCAN+rVV10": 7.22}}, "the bound molecule": {"bonded_neighbours_Å": {"W76": "10 W at 2.64 to 3.19", "W77": "N98 2.24, 10 W at 2.68 to 3.20", "O137": "H138 0.97, H139 0.98", "H139": "O137 0.98"}, "bader_charges_e": {"W76": 0.02, "W77": 0.21, "O137": -1.19, "H139": 0.54, "sum over the atoms from the gas": -0.08}, "work_function_eV": 3.21, "dipole_e_Å": 1.5}}, "vibrations": {"method": "r²SCAN+rVV10, harmonic, with imaginary wavenumbers written as negative", "moving_atoms": "H3O", "zero_point_energy_less_the_reactants_eV": 0.07, "wavenumbers_per_cm": [3747, 3410, 3038, 1621, 1139, 802, 451, 364, 324, 162, 113, 79]}, "positions_Å": "W76 -2.67 1.71 12.61; W77 -2.94 4.38 12.69; O137 -3.00 2.66 16.07; H138 -2.65 3.44 16.52; H139 -3.12 2.97 15.15"}, "reactions": [{"sort": "the group's replacement by the co-reactant", "equation": "C₆H₆N* + H₂O → aniline + OH*", "reacting_bonds": {"where_the_path's_search_began": "at a W atom bonded to ten W, for the first molecule that was tried", "bonds_to_form": ["H138–N124"], "bonds_to_break": ["O137–H138"], "pairs_that_the_search_drew_together": ["O137–W82"], "bonds_free_to_break_or_stay": ["N124–W64", "N124–W65", "C125–W69", "C125–W70", "C126–W69", "C127–W69", "C127–W74", "C128–W74", "C129–W70", "C129–W79", "C130–W70"]}, "outcome": "One saddle was found on the path.", "values": [{"quantity": "barrier, from the bound molecule to the highest saddle"}, {"quantity": "energy of the highest saddle, from the reactants apart", "eV": {"optB88-vdW": 0.11, "rev-vdW-DF2": 0.11, "RPBE": 0.69}}, {"quantity": "reaction energy with all the products on the surface, from the reactants apart"}, {"quantity": "reaction energy with the by-product in the gas, from the reactants apart"}, {"quantity": "desorption energy of the by-product, which includes the surface's relaxation afterwards, with no barrier searched for"}], "states": [{"state": "the path's start", "is": "a minimum", "energy_eV": -0.03, "lengths_Å": {"H138–N124": 1.62, "O137–H138": 1.03, "O137–W82": 2.37, "N124–W64": 3.28, "N124–W65": 2.22, "C125–W69": 2.77, "C125–W70": 2.61, "C126–W69": 2.2, "C127–W69": 2.5, "C127–W74": 2.51, "C128–W74": 2.28, "C129–W70": 2.4, "C129–W79": 2.6, "C130–W70": 2.22}, "other_bonds_since_the_reactants": "W66–O137 formed"}, {"state": "the saddle", "is": "a saddle", "lengths_Å": {"H138–N124": 1.36, "O137–H138": 1.17, "O137–W82": 2.33, "N124–W64": 3.27, "N124–W65": 2.24, "C125–W69": 2.79, "C125–W70": 2.61, "C126–W69": 2.2, "C127–W69": 2.49, "C127–W74": 2.51, "C128–W74": 2.29, "C129–W70": 2.4, "C129–W79": 2.61, "C130–W70": 2.23}, "angles_deg": {"O137–H138–N124": 154, "W64–N124–H138": 106, "W65–N124–H138": 83}, "imaginary_wavenumber_per_cm": 862, "bonded_neighbours_Å": {"W64": "N85 2.22, 10 W at 2.68 to 3.18", "W65": "N124 2.24, 10 W at 2.64 to 3.24", "W69": "C126 2.20, C127 2.49, 10 W at 2.68 to 3.18", "W70": "C130 2.23, C129 2.40, C125 2.61, 10 W at 2.70 to 3.18", "W74": "C128 2.29, C127 2.51, 10 W at 2.67 to 3.19", "W79": "C129 2.61, 10 W at 2.65 to 3.22", "W82": "O137 2.33, 10 W at 2.62 to 3.18", "N124": "H131 1.02, C125 1.41, W65 2.24", "C125": "N124 1.41, C130 1.42, C126 1.47, W70 2.61", "C126": "H132 1.09, C125 1.47, C127 1.47, W69 2.20", "C127": "H133 1.08, C128 1.45, C126 1.47, W69 2.49, W74 2.51", "C128": "H134 1.09, C127 1.45, C129 1.47, W74 2.29", "C129": "H135 1.08, C130 1.45, C128 1.47, W70 2.40, W79 2.61", "C130": "H136 1.08, C125 1.42, C129 1.45, W70 2.23", "O137": "H139 0.97, H138 1.17, W66 2.30, W82 2.33", "H138": "O137 1.17"}, "bader_charges_e": {"W64": 0.32, "W65": 0.3, "W69": 0.33, "W70": 0.3, "W74": 0.28, "W79": 0.24, "W82": 0.15, "N124": -1.25, "C125": 0.28, "C126": -0.23, "C127": -0.23, "C128": -0.22, "C129": -0.26, "C130": -0.19, "O137": -1.27, "H138": 0.6}, "work_function_eV": 3.03, "dipole_e_Å": 1.66, "other_bonds_since_the_reactants": "W66–O137 formed"}, {"state": "the path's end", "is": "a minimum", "lengths_Å": {"H138–N124": 1.02, "O137–H138": 2.59, "O137–W82": 2.14, "N124–W64": 3.34, "N124–W65": 2.25, "C125–W69": 2.64, "C125–W70": 2.52, "C126–W69": 2.19, "C127–W69": 2.54, "C127–W74": 2.49, "C128–W74": 2.25, "C129–W70": 2.42, "C129–W79": 2.53, "C130–W70": 2.19}, "bonded_neighbours_Å": {"W64": "N85 2.20, 10 W at 2.68 to 3.17", "W65": "N124 2.25, 10 W at 2.67 to 3.23", "W69": "C126 2.19, C127 2.54, C125 2.64, 10 W at 2.68 to 3.20", "W70": "C130 2.19, C129 2.42, C125 2.52, 10 W at 2.71 to 3.17", "W74": "C128 2.25, C127 2.49, 10 W at 2.68 to 3.18", "W79": "C129 2.53, 10 W at 2.64 to 3.19", "W82": "O137 2.14, 10 W at 2.63 to 3.19", "N124": "H131 1.01, H138 1.02, C125 1.44, W65 2.25", "C125": "C130 1.43, C126 1.45, N124 1.44, W70 2.52, W69 2.64", "C126": "H132 1.09, C125 1.45, C127 1.47, W69 2.19", "C127": "H133 1.08, C128 1.45, C126 1.47, W74 2.49, W69 2.54", "C128": "H134 1.09, C127 1.45, C129 1.47, W74 2.25", "C129": "H135 1.08, C130 1.45, C128 1.47, W70 2.42, W79 2.53", "C130": "H136 1.08, C125 1.43, C129 1.45, W70 2.19", "O137": "H139 0.97, W82 2.14, W66 2.14", "H138": "N124 1.02"}, "bader_charges_e": {"W64": 0.32, "W65": 0.31, "W69": 0.34, "W70": 0.34, "W74": 0.3, "W79": 0.23, "W82": 0.25, "N124": -1.16, "C125": 0.17, "C126": -0.22, "C127": -0.23, "C128": -0.22, "C129": -0.27, "C130": -0.2, "O137": -1.25, "H138": 0.41}, "work_function_eV": 2.93, "dipole_e_Å": 1.74, "other_bonds_since_the_reactants": "W66–O137 formed"}, {"state": "the surface after the step", "is": "a minimum", "lengths_Å": {"O137–W82": 2.12}, "bonded_neighbours_Å": {"W64": "N85 2.20, 10 W at 2.68 to 3.18", "W65": "O137 2.24, 10 W at 2.69 to 3.20", "W69": "10 W at 2.64 to 3.13", "W70": "10 W at 2.65 to 3.11", "W74": "10 W at 2.61 to 3.17", "W79": "C89 2.59, 10 W at 2.67 to 3.16", "W82": "O137 2.12, 10 W at 2.61 to 3.18", "O137": "H139 0.97, W82 2.12, W65 2.24, W66 2.25"}, "bader_charges_e": {"W64": 0.29, "W65": 0.15, "W69": -0.06, "W70": -0.04, "W74": -0.08, "W79": 0.06, "W82": 0.23, "O137": -1.28}, "work_function_eV": 3.25, "dipole_e_Å": 1.48, "other_bonds_since_the_reactants": "W65–O137 and W66–O137 formed"}, {"state": "the leaving gas", "is": "a molecule of C₆H₇N", "lengths_Å": {"H138–N124": 1.01}, "bonded_neighbours_Å": {"N124": "H131 1.01, H138 1.01, C125 1.39", "C125": "N124 1.39, C126 1.40, C130 1.40", "C126": "H132 1.08, C127 1.39, C125 1.40", "C127": "H133 1.08, C126 1.39, C128 1.39", "C128": "H134 1.08, C129 1.39, C127 1.39", "C129": "H135 1.08, C130 1.39, C128 1.39", "C130": "H136 1.08, C129 1.39, C125 1.40", "H138": "N124 1.01"}, "bader_charges_e": {"N124": -1.15, "C125": 0.42, "C126": -0.02, "C128": -0.02, "C130": -0.02, "H138": 0.39}, "homo_lumo_gap_eV": {"r²SCAN+rVV10": 4.29}}], "vibrations_at_its_top": {"method": "r²SCAN+rVV10, harmonic, with imaginary wavenumbers written as negative", "moving_atoms": "C6H8NO", "wavenumbers_per_cm": [3521, 3451, 3202, 3162, 3128, 3067, 3031, 1544, 1500, 1443, 1386, 1370, 1350, 1312, 1300, 1203, 1187, 1137, 1109, 994, 960, 913, 866, 864, 826, 797, 796, 751, 722, 710, 652, 597, 586, 568, 514, 500, 481, 447, 424, 363, 309, 293, 254, 247, 187, 169, 152, -867]}, "positions_Å": {"the saddle": "W64 2.31 3.80 12.67; W65 2.17 6.52 12.61; W66 -0.57 8.23 12.75; W69 4.78 4.88 12.68; W70 4.60 7.71 12.69; W74 7.21 6.01 12.71; W79 7.09 8.77 12.68; W82 -0.38 5.49 12.60; N124 2.35 6.26 14.83; C125 3.75 6.40 14.78; C126 4.55 5.18 14.85; C127 6.01 5.31 14.80; C128 6.69 6.59 14.86; C129 5.83 7.78 14.74; C130 4.39 7.67 14.90; H131 2.16 5.29 15.07; H132 4.14 4.37 15.45; H133 6.57 4.49 15.25; H134 7.50 6.67 15.58; H135 6.21 8.69 15.19; H136 3.82 8.49 15.32; O137 -0.03 6.82 14.48; H138 1.09 6.78 14.82; H139 -0.67 6.74 15.21", "the surface after the step": "W64 2.33 3.83 12.71; W65 2.13 6.59 12.69; W66 -0.60 8.26 12.73; W69 4.78 4.92 12.62; W70 4.62 7.65 12.61; W74 7.24 6.00 12.61; W79 7.14 8.76 12.66; W82 -0.41 5.44 12.56; O137 0.37 6.73 14.06; H139 0.22 6.58 15.00"}}], "notes_on_the_results": {"doubts": ["The layer is crowded, in that its weakest molecule gains 1.6 eV less than a lone one in r²SCAN+rVV10. Any one molecule's loss can relieve that, so a fast loss may only thin the layer."]}, "run_times": ["r²SCAN+rVV10 relaxation, with the learned potential PET-MAD choosing the steps, 6 runs (125 to 139 atoms): 268 to 3,669 s each on 16 vCPUs (AMD EPYC, Intel Xeon).", "r²SCAN+rVV10 single point, with a search for lower electronic states, 9 runs (125 to 139 atoms): 805 to 3,969 s each on 16 vCPUs (AMD EPYC, Intel Xeon).", "r²SCAN+rVV10 relaxation of a molecule in the DFT code, with the learned potential PET-MAD choosing the steps, 2 runs (3 to 14 atoms): 14 to 52 s each on 8 vCPUs (AMD EPYC, Intel Xeon).", "r²SCAN+rVV10 single point of a molecule in the DFT code, with a search for lower electronic states, 2 runs (3 to 14 atoms): 15 to 118 s each on 8 vCPUs (AMD EPYC, Intel Xeon).", "search for the step's paths with the learned potential PET-MAD and D3(BJ) (139 atoms): 4,913 s on 32 vCPUs (AMD EPYC).", "r²SCAN+rVV10 search for saddles and their ends in the DFT code, with the learned potential PET-MAD choosing the steps (139 atoms): 1,318 s on 16 vCPUs (AMD EPYC).", "anneals by molecular dynamics, and relaxations with a learned potential, and not DFT (125 atoms): 16 s on one shared H100.", "rev-vdW-DF2 single point of a molecule in the DFT code, with a search for lower electronic states, 2 runs (3 to 14 atoms): 9 to 25 s each on 8 vCPUs (AMD EPYC).", "optB88-vdW single point of a molecule in the DFT code, with a search for lower electronic states, 2 runs (3 to 14 atoms): 16 to 38 s each on 8 vCPUs (AMD EPYC, Intel Xeon).", "RPBE single point of a molecule in the DFT code, with a search for lower electronic states, 2 runs (3 to 14 atoms): 6 to 22 s each on 8 vCPUs (AMD EPYC, Intel Xeon).", "rev-vdW-DF2 single point, with a search for lower electronic states (136 atoms): 478 s on 16 vCPUs (AMD EPYC).", "optB88-vdW single point, with a search for lower electronic states (136 atoms): 1,553 s on 16 vCPUs (Intel Xeon).", "RPBE single point, with a search for lower electronic states (136 atoms): 1,467 s on 16 vCPUs (Intel Xeon).", "rev-vdW-DF2 single points on 4 structures in the DFT code, with a search for lower electronic states (139 atoms): 5,373 s on 16 vCPUs (Intel Xeon).", "optB88-vdW single points on 4 structures in the DFT code, with a search for lower electronic states (139 atoms): 5,993 s on 16 vCPUs (Intel Xeon).", "RPBE single points on 4 structures in the DFT code, with a search for lower electronic states (139 atoms): 5,955 s on 16 vCPUs (Intel Xeon).", "r²SCAN+rVV10 force constants by finite differences in the DFT code, 8 runs (125 to 139 atoms): 605 to 8,165 s each on 16 vCPUs (AMD EPYC, Intel Xeon).", "r²SCAN+rVV10 force constants by finite differences in the DFT code, 2 runs (3 to 14 atoms): 57 to 398 s each on 8 vCPUs (AMD EPYC)."]}